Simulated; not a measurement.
{"formula": "Sr3SnGe3", "space_group": "Cmcm", "property": "Mössbauer parameters", "of": {"nucleus": "119Sn"}, "method": {"name": "r²SCAN", "program": "dft", "known_error": "In our tests its isomer shifts missed 27 measured ones by 0.12 mm/s on average, and its splittings were typically a quarter off, and too large for tin(II)."}, "notes": ["The parameters are for atoms at rest. Velocities are for the γ ray of 23.87 keV. The splitting has the sign of eQVzz, for the excited level's tabulated quadrupole moment Q of −132 mb (Stone, IAEA, INDC(NDS)-0833, 2021).", "The isomer shift is against CaSnO₃ or SnO₂, from the density at the nucleus by a straight line that is fitted to the measured shifts of 27 sites. How well it ranks similar crystals hasn't been tested.", "Spin–orbit coupling is left out, which can move the gradients at and beside Sn. In our tests it moved some heavy elements' by next to nothing, and Bi's in Bi₂Se₃ by over half."], "values": {"sites": {"Sn": {"isomer_shift_mm_per_s": 2.2, "quadrupole_splitting_mm_per_s": 2.07, "Vzz_1e21_V_per_m2": -24.9, "asymmetry": 0.19, "Vzz_axis": "at 89° to its shortest bond (to Ge)"}}}, "structure": {"cell": {"a": 4.687, "b": 11.395, "c": 14.68}, "sites": [["Sr", "4c", 0, 0.0033, 0.25], ["Sr", "8f", 0, 0.2938, 0.099], ["Sn", "4a", 0, 0, 0], ["Ge", "4c", 0, 0.7141, 0.25], ["Ge", "8f", 0, 0.415, 0.6072]], "relaxed_in": "r²SCAN", "starting_structure": "a calculated one from the Alexandria database"}, "ground_state": {"method": "r²SCAN", "program": "dft", "energy_above_hull_meV_per_atom": 45, "magnetic_order": "none"}, "notes_on_the_results": {"notes": ["By Löwdin's projections, Sn's valence shell holds 1.37 s and 2.59 p electrons, of which the p orbital along the axis of Vzz holds 1.12 electrons, and the two across it 0.73 each on average. These counts move charge from anions to cations, so they compare only between sites with like neighbours, and to about 0.03 electron. In our tests such counts followed large changes of a gradient, but not always those of about 10%. In a few test crystals an s electron was worth about +3.6 mm/s of shift, and a p electron −0.4."]}, "run_times": {"this_property": ["r²SCAN single point with electric field gradients, 2 runs (14 atoms): 15 s (288 k-points) and 21 s (480 k-points) on 16 vCPUs (AMD EPYC).", "r²SCAN single point (14 atoms, 288 k-points): 24 s on 16 vCPUs (AMD EPYC).", "Together these used 16 vCPU-minutes."]}}